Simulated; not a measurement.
{"formula": "YNi3AlB", "space_group": "P6/mmm", "property": "electric field gradients and quadrupole couplings", "method": {"name": "r²SCAN", "program": "our DFT code", "known_error": "In our tests on 74 crystals, 83 quadrupole couplings of various elements lay typically 10% from the measured ones, and within 25% four times in five, though small ones can be far off."}, "notes": ["The gradients are for atoms at rest. Vzz is the tensor's principal value of largest size. A coupling is the size of eQVzz/h, for the isotope's tabulated quadrupole moment Q (Stone, IAEA, INDC(NDS)-0833, 2021). A site's number counts its element's sites in the structure's order.", "The gradient at Ni is less sure than the known error says. In our repeats of gradients over 0.3 × 10²¹ V/m² that passed our other checks, our DFT code's and VASP's sizes differed by over a quarter at 17 of 48 sites of Ni and 12 of 44 of Ir, against 4% of all others."], "caution": "Some of these results are doubtful; see the notes after them.", "structure": {"cell": {"a": 5.182, "c": 6.643}, "sites": [["Y", "1a", 0, 0, 0], ["Y", "1b", 0, 0, 0.5], ["Ni", "6i", 0.5, 0, 0.2965], ["Al", "2c", "1/3", "2/3", 0], ["B", "2d", "1/3", "2/3", 0.5]], "relaxed_in": "r²SCAN", "starting_structure": "a calculated one, made by putting other elements into a structure from the Materials Project or the Crystallography Open Database and relaxing it with the learned potential PET-OMat"}, "values": {"sites": {"Y1": {"Vzz_1e21_V_per_m2": 3.78, "asymmetry": 0.0}, "Y2": {"Vzz_1e21_V_per_m2": 9.93, "asymmetry": 0.0}, "Ni": {"Vzz_1e21_V_per_m2": 1.0, "asymmetry": 0.97, "isotope": "61Ni", "quadrupole_coupling_size_MHz": 3.9, "highest_NQR_line_MHz": 2.24}, "Al": {"Vzz_1e21_V_per_m2": -2.25, "asymmetry": 0.0, "Vzz_axis": "along c", "isotope": "27Al", "quadrupole_coupling_size_MHz": 7.98, "highest_NQR_line_MHz": 2.39}, "B": {"Vzz_1e21_V_per_m2": -0.06, "asymmetry": 0.0, "isotope": "11B", "quadrupole_coupling_size_MHz": 0.054, "highest_NQR_line_MHz": 0.027}}}, "ground_state": {"method": "r²SCAN", "program": "our DFT code", "energy_above_hull_meV_per_atom": 0, "magnetic_order": "none"}, "notes_on_the_results": {"notes": ["By Löwdin's projections, Al's p orbital along the axis of Vzz holds 0.93 electrons, and the two across it 0.83 each on average. These counts move charge from anions to cations, so they compare only between sites with like neighbours, and to about 0.03 electron. In our tests an imbalance of under 0.2 electron followed the gradient poorly.", "At Y1, Y2, Ni and B, a coarser mesh of k-points may change the gradient by up to a quarter, or by 0.04 × 10²¹ V/m² where it is small.", "Where the asymmetry is near 1, Vzz's sign and axis say little."]}, "run_times": {"this_property": ["Our DFT code, r²SCAN single point with electric field gradients (12 atoms, 1,440 k-points): 12 s on 16 vCPUs (AMD EPYC).", "Our DFT code, r²SCAN single point with electric field gradients (12 atoms, 800 k-points): 12 s on 4 vCPUs (AMD EPYC).", "Our DFT code, r²SCAN single point (12 atoms, 800 k-points): 29 s on 4 vCPUs (AMD EPYC).", "Together these used 5.9 vCPU-minutes."]}}